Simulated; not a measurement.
{"formula": "Mn3V2O8", "space_group": "Cmce", "property": "effective masses", "method": {"name": "r²SCAN+U without spin–orbit coupling or phonons, as the bare bands' conductivity masses, averaged over each edge's carriers at 300 K", "program": "The DFT code and BoltzTraP2 26.3.1"}, "notes": ["A carrier's mass is the harmonic mean over directions.", "The distance to the next band is the least at one k-point, among the states within 0.1 eV of the edge.", "A density-of-states mass is that of one band with both spins which would hold as many carriers.", "The moments are held in their order, which a real crystal may have lost at 300 K. Another order, even of nearly the same energy, can halve or double a heavy mass.", "Values are capped at 50 mₑ. A heavier mass is only rough, and the interpolation's noise can make it far too light.", "These masses can depend strongly on the U, and with the same U two codes differed by a quarter in one of our tests. Real carriers in such a crystal may hop as small polarons, which are left out.", "Coordinates of k are in the reciprocal axes of the conventional cell.", "The remaining notes are on the crystal's structure and ground state.", "A non-collinear magnetic order, of which none was calculated, may be lower.", "In our tests on oxides of divalent Mn or Ni, the gap in r²SCAN with a U was mostly too narrow, by up to 1.8 eV.", "r²SCAN+U can choose the wrong magnetic order, or give one to a crystal that really has none."], "caution": "Some of these results are doubtful; see the notes after them.", "structure": {"cell": {"a": 6.223, "b": 11.736, "c": 8.473}, "sites": [["Mn", "4a", 0, 0, 0], ["Mn", "8e", 0.25, 0.1365, 0.25], ["V", "8f", 0, 0.121, 0.6188], ["O", "8f", 0, 0.0018, 0.7499], ["O", "8f", 0, 0.2466, 0.7235], ["O", "16g", 0.2239, 0.1173, 0.5027]], "relaxed_in": "r²SCAN+U (U = 1.7 eV on Mn and 1 eV on V)", "starting_structure": "a measured one from the Crystallography Open Database"}, "values": {"electron_mass_mₑ": 8.1, "electron_masses_by_direction_mₑ": {"along c": 5.6, "along a": 6.3, "along b": 31}, "electron_density_of_states_mass_mₑ": 9.2, "effective_density_of_conduction_states_at_300_K_per_cm3": 7e+20, "conduction_bottom_at": "near k = (0.57, 0.04, 0.5)", "distance_to_the_next_conduction_band_of_its_spin_eV": 0.0, "distance_to_the_conduction_bottom_of_the_other_spin_eV": 0.09, "hole_mass_mₑ": 4.6, "hole_masses_by_direction_mₑ": {"along a": 2.3, "along c": 5.2, "along b": "over 50"}, "hole_density_of_states_mass_mₑ": 4.1, "effective_density_of_valence_states_at_300_K_per_cm3": 2.1e+20, "valence_top_at": "zone-boundary point k = (0, 1, 0)", "distance_to_the_next_valence_band_of_its_spin_eV": 0.0, "distance_to_the_valence_top_of_the_other_spin_eV": 0.29}, "ground_state": {"method": "r²SCAN+U", "program": "dft", "energy_above_hull_meV_per_atom": 0, "magnetic_order": "ferrimagnetic", "kind_of_order_is_decided_in_this_method": false}, "notes_on_the_results": {"notes": ["Two bands of one spin meet at the conduction bottom.", "Holes, whose edge lies at the zone-boundary point k = (0, 1, 0): 2.27 mₑ along a, 5.16 along c and 53 along b, with a harmonic mean of 4.59. Their density-of-states mass, that of one band with both spins which would hold as many carriers as all their valleys do, is 4.13 mₑ. At the edge's own wavevector, the next band of its spin lies 0.14 eV lower. Among the states within 0.1 eV of the edge, that vertical distance falls to zero. The other spin's edge lies about 0.29 eV lower.", "The remaining notes are on the crystal's structure and ground state.", "The magnetic order is undecided, since the lowest states are too close to rank with confidence.", "The gap depends on the order: in r²SCAN+U and on the same k-points, another state, with opposed spins and no net moment, has a gap that is 0.27 eV wider."], "on_the_method": {"known_error": "We have no test on magnets or on bands as narrow as its electrons' and holes', whose masses depend strongly on the functional and the U, and whose real carriers often hop as small polarons."}}, "run_times": {"this_property": ["r²SCAN+U single point with band energies, 8 runs (26 atoms, 144 k-points, spin-polarised): from 19 s (bands at 1 k-point) to 55 s (bands at 246 k-points) on 16 vCPUs, summing to 5.6 min.", "BoltzTraP2, band interpolation and Boltzmann transport (26 atoms, 24 bands, 423 irreducible k-points): 8 s on 4 vCPUs (AMD EPYC).", "Together these used 90 vCPU-minutes."]}}